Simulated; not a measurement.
{"formula": "SrHfN2", "space_group": "R-3m", "property": "point defect", "of": {"defect": "Sr vacancy"}, "method": {"name": "r²SCAN supercell at one k-point, searched from several starting structures in PBEsol, corrected for its size, and set against HSE06's band edges", "program": "VASP 6.6.1, with our DFT code for the band edges and the permittivity, our DFT code for the search for higher spins, and pydefect 0.10.1 for the correction", "known_error": "This sort of defect wasn't checked systematically, but donors' levels deeper than 0.1 eV were 0.4 eV from measured ones on average, and anion vacancies' 0.6 eV; formation energies were 0.5 eV off for Schottky and Frenkel pairs, nearly all in halides, and a like calculation of neutral oxygen vacancies was 0.8 eV off."}, "notes": ["Charges from +4 to −2 were calculated, in a supercell of 64 atoms whose images lie 9.7 Å apart. There, at one mean-value k-point, away from Γ, VASP relaxed 26 defect structures with PBEsol, and then, with r²SCAN, the best at each charge that the defect held. A relaxation stops, often at its first step in the second functional, once it is predicted to gain under 4 meV more in the first or 8 meV in the second, and that gain is counted. One that runs out of steps may have up to 50 meV left. The size correction (after Kumagai and Oba) uses a static permittivity of 39 to 143 by axis.", "N₂ is taken as no richer than at 1000 K and 1 bar, and all else is at 0 K.", "The remaining notes are on the crystal's structure and ground state.", "A real form can lie above another if it is made at high pressure or temperature. DFT can also misrank two forms, as r²SCAN puts rutile above anatase, and hcp Co above bcc."], "caution": "Some of these results are doubtful; see the notes after them.", "structure": {"cell": {"a": 3.341, "c": 17.712}, "sites": [["Sr", "3a", 0, 0, 0], ["Hf", "3b", 0, 0, 0.5], ["N", "6c", 0, 0, 0.2328]], "relaxed_in": "r²SCAN", "starting_structure": "a calculated one from the Materials Project"}, "values": {"host_band_gap_eV": 1.19, "stable_charges": [4, 2, -2], "further_charges_may_be_stable": true, "transition_levels": [{"charges": "+4/+2", "above_valence_band_eV": 0.24, "below_conduction_band_eV": 0.94}, {"charges": "+2/-2", "above_valence_band_eV": 0.27, "below_conduction_band_eV": 0.92}], "formation_energy_with_fermi_level_at_valence_band_top_eV": {"+4": 1.75, "+2": 2.23, "+1": 3.0, "-2": 3.31}, "formation_energy_with_fermi_level_in_mid_gap_eV": 2.12, "growth_for_these_energies": {"favours_the_defect": "most", "chemical_potentials_from_elements_at_0_K_eV": {"Sr": -1.16}, "in_equilibrium_with": ["N₂ gas at 1000 K and 1 bar", "solid SrHf₄N₆ from Alexandria"]}, "opposite_growth": {"chemical_potentials_from_elements_at_0_K_eV": {"Sr": 0.0}, "in_equilibrium_with": ["elemental Sr"], "adds_to_formation_energy_eV": 1.16}, "unpaired_electrons": {"+4": 0, "+2": 2, "-2": 0}}, "ground_state": {"method": "r²SCAN", "program": "our DFT code", "energy_above_hull_meV_per_atom": 17, "magnetic_order": "none"}, "notes_on_the_results": {"notes": ["Aligned by the mean electrostatic potential, HSE06's valence-band top lies 0.45 eV below r²SCAN's, and its conduction-band bottom 0.09 eV above r²SCAN's, whose gap is 0.65 eV with the supercell's settings. These values leave out spin–orbit coupling, which narrows the ground state's gap by 0.04 eV. Unless it is said below, a deep level stays put while those edges move, so its depth changes by that edge's shift.", "The level (+4/+2) takes more than one electron at once, but the energy at a charge of +3 isn't settled, so a negative U isn't shown. The level (+2/−2) takes more than one electron at once, but the energy at a charge of 0 or −1 isn't settled, so a negative U isn't shown.", "At a charge of −2, its 6 nearest N (at first 2.63 Å away) move about 0.1 Å outwards. At a charge of +2, with two unpaired electrons and 72% of the atoms' spin on two N, one N atom nearby moves 1.8 Å towards the site, and then has 1 N at 1.27 Å. At a charge of +4, one N atom nearby moves 1.9 Å towards the site, and then has 2 N at 1.33 Å, while one other N atom moves 1.0 Å towards the site.", "Where a closed shell's last filled and first empty orbitals lay close in energy and were at least partly localised, our DFT code relaxed it in r²SCAN both without spin and as a triplet. For the charge of +2, where they lay 0.54 eV apart, the triplet was then relaxed in VASP too, and there it lies 0.36 eV lower than the closed shell, and so takes its place. No state with opposed spins and no net moment was sought.", "The following capture's numbers are only for information, and aren't settled, since the energy of one of its two charges isn't. At a charge of +4 the defect can capture an electron from the conduction-band bottom, which frees 0.75 eV. Its luminescence isn't settled, since the defect has no clear centre, which the size correction needs for a change of charge with the atoms held, so these numbers are only for information. The atoms then move, by 7.6 amu^½ Å in mass-weighted distance, and give 1.00 eV to phonons, which is more than that, so it gives off no light. Of that relaxation, 0.44 eV is the correction for the cell's size, mostly for the ions' polarisation beyond it. The motion and its forces are only those within the cell. By the forces that set off that motion, the phonons' mean energy is 51 meV, and so the Huang–Rhys factor is 20. The two states' parabolas cross 0.02 eV up, which is the classical barrier to capture without light. Any error in HSE06's gap passes into these energies. This capture is at the level (+4/+3), 0.44 eV above the valence-band top and 0.75 eV below the conduction-band bottom. That isn't among the levels above, since the state at a charge of +3 seems to miss being stable by 0.20 eV (which isn't settled) where it comes nearest. In that state, with one unpaired electron and 72% of the atoms' spin on two N, one N atom nearby moves 2.3 Å, and then has 1 N at 1.21 Å. Stiff modes rule the phonons' mean energy, and far softer ones the atoms' motion, so that Huang–Rhys factor can't be trusted.", "At a charge of 0 or above, the vacancy's holes can bond the anions around it in many ways. So further starting structures brought those anions together, or moved one towards the empty site. The most promising new structures, if any, were also relaxed in r²SCAN, and count where it finds them clearly lower. A still lower one isn't ruled out. That near the valence-band top, and at so high a charge, (+4/+2) and (+2/−2) may not lie in the gap at all, given the error of the correction for the cell's size.", "This method gives each carrier all of its band edge's move from r²SCAN to HSE06, or none of it, though a carrier may really take a part. Carriers that several atoms near the defect share are given none, which may leave the calculated state too low at a charge of +3. Carriers in a wide orbital are given all of it, which raises the calculated state by 0.5 eV at a charge of −1, and may be too much. So the energy at a charge of +3 or −1 turns on that, and isn't settled.", "Where this defect's charge is +4, +3 or +2, an atom has left its site, or a carrier lies some way off, so the defect has no clear centre. The size correction's point charge is then put at whichever of several places, among the defect's parts, makes the correction largest. One point charge describes so extended a defect only roughly, so those energies and their levels are less sure.", "These numbers aren't settled, and are only for information. With the Fermi level at the valence-band top, the formation energy came out at 2.19 eV at a charge of +3.", "The level (+4/+2) lies inside r²SCAN's own valence band, and would leave the gap if it moved with that edge to HSE06's. Each charge's spin was chosen at a k-point that splits degenerate levels, and in PBEsol unless another came close there or a triplet was run as above, so a higher one may be the true one. Only the nearest neighbours are listed, so longer bonds may be left out.", "The remaining notes are on the crystal's structure and ground state.", "The crystal lies 17 meV per atom above another structure of this formula, one from the Materials Project in space group P4/nmm.", "At its size, the gap in r²SCAN is typically 20 to 40% too narrow, by our tests, and can be under half the real one."]}, "run_times": {"this_property": ["Our DFT code, r²SCAN single point (4 atoms, 196 k-points): 7 s on 4 vCPUs (Intel Xeon).", "Our DFT code, HSE06 single point (4 atoms, 256 k-points): 21 s on 16 vCPUs (AMD EPYC).", "Our DFT code, r²SCAN single point with band energies (4 atoms, 432 k-points, bands at 4 k-points): 10 s on 4 vCPUs (Intel Xeon).", "Our DFT code, r²SCAN DFPT Γ-point phonons, permittivity and Born charges with their ground state (4 atoms, 400 k-points, 1,350-point k-mesh for the density and further k-points of its own for the field's response): 3.5 min on 4 vCPUs (AMD EPYC).", "pydefect, finite-size charge corrections, 34 runs: 2 to 5 s each on 4 vCPUs, summing to 96 s.", "Our DFT code, r²SCAN relaxation of a supercell's atoms, to compare its spins, 2 runs (63 atoms, 1 k-point): 2.9 min (4 steps) and 13 min (spin-polarised, 13 steps) on 4 vCPUs (Intel Xeon).", "Its runs, timed or not, include those on the perfect crystal, and any on an element, but not those behind its hull of competing phases."]}}